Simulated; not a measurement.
{"formula": "Sr2TiO(PO4)2", "space_group": "Cc", "property": "point defect", "of": {"defect": "Nb on Ti's site"}, "method": {"name": "HSE06 supercell at one k-point, with the atoms held where r²SCAN left them after a search in PBEsol, and corrected for its size", "program": "VASP 6.6.1, with our DFT code for the band gap and the permittivities, and pydefect 0.10.1 for the correction"}, "notes": ["Charges from +1 to −1 were calculated, in a supercell of 84 atoms whose images lie 9.8 Å apart. There, at one mean-value k-point, away from Γ, VASP relaxed eleven defect structures with PBEsol, and then, with r²SCAN, the best at each charge that the defect held. A relaxation stops, often at its first step in the second functional, once it is predicted to gain under 4 meV more in the first or 8 meV in the second, and that gain is counted. One that runs out of steps may have up to 50 meV left. The size correction (after Kumagai and Oba) uses a static permittivity of 12 to 22 by axis.", "Each charge's spin was chosen at a k-point that splits degenerate levels, and in PBEsol unless another came close there, so a higher one may be the true one. Only the nearest neighbours are listed, so longer bonds may be left out.", "In such a compound of Ti, HSE06's gap may be too wide as well as too narrow, and the levels' depths err with it.", "The remaining notes are on the crystal's structure and ground state.", "In a wide-gap oxide of Ti, V, Nb, Ta, Mo or W, the gap in r²SCAN is typically 0 to 15% below the measured edge of absorption, by our tests."], "structure": {"cell": {"a": 7.376, "b": 15.866, "c": 6.767, "beta": 120.54}, "sites": [["Sr", "4a", -0.0018, 0.0444, -0.0021], ["Sr", "4a", 0, 0.3758, 0.5], ["Ti", "4a", 0.2342, 0.2474, 0.2357], ["P", "4a", -0.0007, 0.1626, 0.5003], ["P", "4a", -0.0006, 0.4236, 0.0001], ["O", "4a", 0.0017, 0.2075, 0.0037], ["O", "4a", 0.11, 0.1068, 0.7135], ["O", "4a", 0.1219, 0.3643, 0.214], ["O", "4a", 0.1563, 0.2224, 0.4769], ["O", "4a", 0.1628, 0.4769, 0.9858], ["O", "4a", 0.3371, 0.0233, 0.5168], ["O", "4a", 0.3433, 0.2771, 0.0221], ["O", "4a", 0.3774, 0.1349, 0.2853], ["O", "4a", 0.3889, 0.3935, 0.7876]], "relaxed_in": "r²SCAN", "starting_structure": "a calculated one from the Materials Project"}, "values": {"host_band_gap_eV": 4.54, "stable_charges": [1, 0], "further_charges_may_be_stable": true, "transition_levels": [{"charges": "+1/0", "above_valence_band_eV": 3.54, "below_conduction_band_eV": 1.0}]}, "ground_state": {"method": "r²SCAN", "program": "our DFT code", "energy_above_hull_meV_per_atom": 0, "magnetic_order": "none"}, "notes_on_the_results": {"notes": ["VASP then ran HSE06 on three of the defect's structures and on the perfect cell, with the atoms held. Those are the states that were stable in r²SCAN or might become so, with any other spin that lay lowest in PBEsol but that neither of the two could hold, and the hybrid hasn't tested any other charge. The valence-band top is the perfect cell's highest level, moved by r²SCAN's step from its k-point to the true top, and the gap of 4.5 eV is HSE06's by our DFT code.", "As the Fermi level rises through the gap, the defect's charge goes from +1 to 0. (+1/0) lies 3.54 eV above the valence-band top and 1.00 eV below the conduction-band bottom. No negative state was found to be stable in the gap.", "Counting from the valence-band top, the study from r²SCAN's energies, in the same gap, has (+1/0) at 3.63 eV.", "At a charge of +1, it has 6 O at 1.86 to 2.06 Å, where Ti had 6 O at 1.75 to 2.03 Å. At a charge of 0, with one unpaired electron and 87% of the atoms' spin on one Nb, it has 6 O at 1.94 to 2.13 Å, where Ti had 6 O at 1.75 to 2.03 Å.", "Where Nb has a partly filled d or f shell, its levels are less sure, since its structures and spins come from semilocal functionals, and a hybrid too can misplace such a shell. At a charge of −1 a state with two unpaired electrons lay lowest in PBEsol, but had some of its charge in a band. So the one that was kept, with no unpaired electrons, may be an excited state, and that charge more stable than it seems. At a charge of −1 the extra electrons spread widely from each of the search's usual starting structures that settled in PBEsol, whose conduction band lies too low. So four distorted starting structures were relaxed again at a k-point where that band lies 0.07 eV higher. None gave a settled structure with those electrons localised in the gap. A DX centre isn't ruled out.", "These further numbers aren't settled. A state at a charge of −1 isn't counted, since a carrier is held only weakly or loosely, and a distortion that wasn't calculated might trap it. If it is counted, then by HSE06's own states, at +1, 0 and −1, (0/−1) lies 0.59 eV below the conduction-band bottom."], "on_the_method": {"known_error": "Twenty donors' levels were 0.13 eV from measured ones on average, but the eight deeper than 0.1 eV were 0.3 off and the worst 1.2."}}, "run_times": {"this_property": ["Our DFT code, r²SCAN single point (28 atoms, 36 k-points): 34 s on 4 vCPUs (Intel Xeon).", "Our DFT code, r²SCAN single point (28 atoms, 120 k-points): 10 s on 16 vCPUs (AMD EPYC).", "Our DFT code, HSE06 single point with band energies (28 atoms, 20 k-points, bands at 1 k-point): 56 s on 16 vCPUs (AMD EPYC).", "Our DFT code, r²SCAN single point with band energies (28 atoms, 60 k-points, bands at 4 k-points): 17 s on 16 vCPUs (Intel Xeon).", "Our DFT code, r²SCAN DFPT Γ-point phonons, permittivity and Born charges with their ground state (28 atoms, 36 k-points, further k-points of its own for the field's response): 4.5 min on 16 vCPUs (Intel Xeon).", "pydefect, finite-size charge corrections, 14 runs: 2 to 3 s each on 4 vCPUs (AMD EPYC), summing to 31 s.", "Its runs, timed or not, include those on the perfect crystal, and the semilocal search for the defect's structures."]}}